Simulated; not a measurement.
{"material": "amorphous SiO₂/largely crystalline HfO₂ with an oxide layer of 50% Pb and 50% Ti", "family": "dipole layers between amorphous silica and largely crystalline hafnia", "design": {"dopant": "Ti", "codopant": "Pb", "share": 50}, "added_cations_1e14_per_cm2": {"Pb": 3.63, "Ti": 3.63}, "method": "Learned potentials made this structure. NEP89 quenched the two films, and PET-MAD relaxed them, and then, with every mass set to 25 u, melted the middle of the stack at 5000 K, held it at 3200 K for 4.5 ps, cooled it to 1400 K in 9 ps and then to 100 K, and relaxed it. r²SCAN at 500 eV (PAW, Γ point, dipole correction) then relaxed it for up to 12 steps, towards 0.12 eV/Å. Atoms tagged 0 stayed where the potentials put them, and those tagged 2 moved as one body. The undoped stacks' and crystalline oxides' values were calculated beforehand in the DFT code, with the same PAW files. A threshold shift is the vacuum step of a blank, which is the same stack with a layer of HfO₂, less this stack's.", "check_against_measurements": "This method missed its check: for six elements, differences between mean shifts were 0.32 V off, where 0.25 was allowed and predicting no change gives 0.44. That supports a large change's direction, and not its size. The other quantities are unchecked. No measured shift was compared for Pb. Measured with Ti alone, in other stacks: about +0.25 V for 1 nm of its oxide (Maeng et al., Applied Physics Letters 96, 082905, 2010).", "limits": "There is no silicon channel, gate metal or fixed charge, and the layer was put at the interface by hand. The potentials have no explicit long-range electrostatics. PET-MAD's energies favour large dipoles more than r²SCAN's do, so it probably exaggerates differences between layers. The slab's free faces can set its gap. The melt's height is fixed by an assumed volume for each oxide, which the added thickness mostly repeats.", "note": "This is one small glass. Its step scatters from glass to glass by 0.6 to 1.2 V, depending on the layer, so only the mean of many is a prediction. A state's shares are as the DFT code divides it among the atoms, and another division would give other shares.", "zero_of_the_shifts": "The blank only adds HfO₂ to HfO₂, which should shift nothing, yet its vacuum step lies 0.26 ± 0.05 V from that of the stack with no layer, for an unknown cause. So the zero of these shifts is unsure by about that much, and those from the blank were mostly more negative than the measured ones.", "threshold_shift_of_all_cells_V": {"mean": -0.456, "standard_error": 0.061, "cells": 127, "mean_from_the_stack_with_no_layer": -0.196}, "r2SCAN": {"vacuum_step_hafnia_less_silica_eV": -0.853, "slab_gap_eV": 3.235, "highest_filled_state_shares": {"O": 0.74, "Si": 0.01, "Hf": 0.02, "Ti": 0.03, "Pb": 0.2}, "lowest_empty_state_shares": {"O": 0.2, "Si": 0.01, "Hf": 0.01, "Ti": 0.78, "Pb": 0.01}, "threshold_shift_V": -0.706, "largest_force_left_eV_per_angstrom": 0.929, "dopants": {"Pb": {"effective_coordination_number": 4.11, "oxygen_bond_angstrom": 2.384, "share_of_its_oxygens_on_Si": 0.21, "share_of_its_oxygens_on_Hf": 0.57}, "Ti": {"effective_coordination_number": 4.42, "oxygen_bond_angstrom": 1.884, "share_of_its_oxygens_on_Si": 0.19, "share_of_its_oxygens_on_Hf": 0.56}}, "Si_O_Si_bridges": 45, "oxygens_on_one_Si": 6, "O_O_bonds": 0}, "structure_from_the_learned_potentials": {"cell_angstrom": [10.5, 10.5, 29.0], "elements": "O O Si O O O O Si Si O O Si O O O Si O O Si Si Si O O Si O O O Si O O Si Si O O O O O Si Si O O O Si Si O O Si O O Si O O O O O O O O O Si O Si Si O O O O Si Si O O Si O Hf O Hf O Hf Hf O O Hf Hf O O O O Hf O O O O O O O Hf O Hf O Hf O Hf O O Hf O O Hf O O O Hf O Hf O O O O O Hf O O O Hf O O O O Hf Hf O Hf Hf Hf O O O Hf O O O O O Hf O Ti O O O O Pb O O Ti Pb O Ti Ti O O Pb O Pb O", "tags": "01110100010100111001001000001100110001001010111011101010000110101111011111221112112122221122211211111212211122222222111112111212122112122221122211111111111111111111", "positions_angstrom": [[2.293, 9.936, 7.066], [7.752, 0.803, 9.997], [5.494, 7.777, 11.767], [2.616, 5.871, 10.183], [10.026, 10.475, 7.272], [6.727, 1.026, 12.87], [7.614, 9.796, 5.963], [3.198, 8.731, 6.472], [0.568, 2.601, 8.54], [4.765, 2.051, 18.171], [9.346, 1.275, 5.175], [5.486, 0.246, 12.183], [1.461, 1.271, 8.547], [9.196, 4.045, 5.306], [5.489, 3.352, 12.458], [6.379, 6.012, 9.706], [7.563, 4.786, 13.223], [6.15, 9.936, 8.118], [1.002, 10.329, 7.966], [6.854, 6.126, 14.06], [3.392, 6.002, 7.348], [3.493, 7.612, 7.625], [5.935, 6.678, 12.842], [0.441, 7.893, 5.672], [5.853, 1.203, 6.157], [0.282, 7.858, 7.313], [1.754, 5.787, 7.415], [6.083, 5.442, 6.614], [7.695, 5.256, 10.324], [5.275, 0.376, 10.558], [0.398, 6.431, 8.124], [9.341, 2.633, 6.095], [5.227, 5.188, 10.482], [3.504, 3.398, 10.656], [2.081, 8.043, 5.4], [0.166, 2.857, 6.998], [4.703, 9.292, 5.99], [2.857, 4.4, 9.553], [6.062, 10.117, 6.502], [10.09, 9.16, 5.091], [3.253, 7.135, 16.494], [6.029, 2.026, 8.618], [2.858, 6.469, 11.666], [9.2, 10.286, 5.866], [0.721, 9.557, 9.397], [1.426, 3.8, 9.158], [0.332, 9.784, 10.978], [9.614, 5.577, 7.528], [9.901, 0.64, 11.276], [4.533, 4.256, 11.63], [9.723, 2.485, 9.406], [6.267, 6.156, 8.057], [3.88, 7.72, 11.621], [4.55, 5.86, 6.147], [1.569, 9.964, 11.951], [10.116, 6.56, 5.16], [7.469, 5.895, 5.841], [5.995, 3.833, 6.618], [8.076, 2.392, 7.075], [6.292, 0.59, 9.319], [4.144, 0.531, 13.017], [9.087, 5.544, 5.951], [8.929, 1.746, 10.591], [3.85, 4.76, 8.318], [9.949, 8.413, 11.376], [1.376, 6.865, 12.159], [6.245, 7.515, 10.336], [0.002, 6.884, 11.274], [6.465, 2.39, 7.1], [9.613, 5.676, 11.904], [0.206, 6.574, 9.69], [8.334, 4.682, 11.723], [6.503, 4.57, 20.233], [8.228, 0.675, 19.767], [4.734, 0.49, 21.9], [8.226, 1.752, 23.479], [8.0, 1.929, 17.96], [1.243, 5.95, 19.726], [3.083, 3.309, 18.446], [6.472, 2.903, 23.908], [3.052, 1.91, 20.084], [6.565, 8.492, 18.619], [9.972, 4.337, 22.376], [10.017, 1.82, 19.719], [4.733, 5.74, 21.894], [9.979, 0.461, 23.853], [1.222, 0.495, 21.895], [4.728, 6.999, 23.476], [1.014, 9.783, 18.374], [10.093, 0.039, 15.703], [9.982, 8.152, 23.906], [8.229, 8.468, 22.093], [4.731, 8.466, 22.087], [6.483, 9.84, 20.216], [0.974, 7.259, 18.009], [4.727, 1.752, 23.479], [6.496, 1.841, 20.066], [4.787, 6.014, 19.775], [2.138, 1.527, 15.001], [6.482, 3.212, 18.633], [3.054, 7.075, 19.542], [1.224, 1.752, 23.478], [4.75, 9.578, 18.28], [1.223, 3.219, 22.086], [1.225, 7.003, 23.473], [2.954, 9.851, 20.128], [7.376, 10.449, 15.712], [9.878, 3.284, 18.36], [6.482, 0.461, 23.85], [4.726, 3.214, 22.084], [2.975, 5.71, 23.838], [9.979, 9.589, 22.379], [8.222, 5.745, 21.896], [2.974, 4.333, 22.374], [8.223, 3.218, 22.088], [1.217, 5.743, 21.893], [1.119, 4.495, 18.236], [3.001, 4.596, 20.134], [5.352, 6.969, 17.906], [9.911, 8.515, 18.723], [6.485, 7.155, 20.142], [2.976, 8.15, 23.904], [1.806, 1.781, 17.98], [4.679, 0.621, 19.74], [9.967, 4.596, 20.21], [6.477, 5.71, 23.852], [10.03, 7.101, 20.134], [6.476, 8.151, 23.909], [2.805, 8.662, 17.99], [6.482, 9.585, 22.382], [8.234, 0.494, 21.897], [1.359, 0.722, 19.78], [8.264, 5.898, 19.789], [6.475, 4.336, 22.378], [8.332, 2.353, 14.735], [9.974, 2.904, 23.906], [2.976, 0.46, 23.846], [8.228, 7.0, 23.48], [2.975, 2.901, 23.904], [8.194, 4.458, 18.283], [9.9, 9.842, 20.303], [1.228, 8.469, 22.082], [9.972, 5.711, 23.848], [2.979, 9.585, 22.379], [8.249, 9.765, 18.329], [1.202, 0.83, 16.305], [3.21, 4.476, 16.57], [5.659, 2.566, 15.12], [3.536, 5.244, 12.51], [8.272, 7.284, 18.272], [4.517, 0.567, 15.428], [7.916, 7.183, 14.572], [4.92, 4.594, 18.254], [6.739, 2.684, 13.798], [1.401, 5.778, 16.133], [5.817, 5.636, 15.244], [4.566, 5.802, 16.598], [8.626, 1.216, 16.092], [10.256, 2.348, 16.685], [2.526, 9.912, 16.472], [2.129, 1.474, 12.63], [8.541, 3.045, 11.575], [8.362, 9.334, 14.004], [5.973, 9.183, 12.39]]}, "structure_after_r2SCAN": {"cell_angstrom": [10.5, 10.5, 29.0], "elements": "O O Si O O O O Si Si O O Si O O O Si O O Si Si Si O O Si O O O Si O O Si Si O O O O O Si Si O O O Si Si O O Si O O Si O O O O O O O O O Si O Si Si O O O O Si Si O O Si O Hf O Hf O Hf Hf O O Hf Hf O O O O Hf O O O O O O O Hf O Hf O Hf O Hf O O Hf O O Hf O O O Hf O Hf O O O O O Hf O O O Hf O O O O Hf Hf O Hf Hf Hf O O O Hf O O O O O Hf O Ti O O O O Pb O O Ti Pb O Ti Ti O O Pb O Pb O", "tags": "01110100010100111001001000001100110001001010111011101010000110101111011111221112112122221122211211111212211122222222111112111212122112122221122211111111111111111111", "positions_angstrom": [[2.293, 9.936, 7.066], [7.748, 0.72, 9.979], [5.585, 7.768, 11.723], [2.705, 5.839, 10.216], [10.026, 10.475, 7.272], [6.636, 1.1, 12.846], [7.614, 9.796, 5.963], [3.198, 8.731, 6.472], [0.568, 2.601, 8.54], [4.753, 1.429, 17.477], [9.346, 1.275, 5.175], [5.469, 0.248, 12.114], [1.461, 1.271, 8.547], [9.196, 4.045, 5.306], [5.422, 3.335, 12.69], [6.447, 5.966, 9.691], [7.677, 4.664, 13.027], [6.15, 9.936, 8.118], [1.002, 10.329, 7.966], [7.014, 5.943, 13.907], [3.392, 6.002, 7.348], [3.493, 7.612, 7.625], [6.125, 6.71, 12.791], [0.441, 7.893, 5.672], [5.853, 1.203, 6.157], [0.282, 7.858, 7.313], [1.754, 5.787, 7.415], [6.083, 5.442, 6.614], [7.82, 5.23, 10.208], [5.236, 0.406, 10.5], [0.398, 6.431, 8.124], [9.341, 2.633, 6.095], [5.378, 5.102, 10.555], [3.601, 3.385, 10.656], [2.081, 8.043, 5.4], [0.166, 2.857, 6.998], [4.703, 9.292, 5.99], [2.896, 4.367, 9.573], [6.062, 10.117, 6.502], [10.09, 9.16, 5.091], [3.292, 6.579, 15.841], [6.029, 2.026, 8.618], [2.943, 6.446, 11.693], [9.2, 10.286, 5.866], [0.738, 9.501, 9.349], [1.449, 3.772, 9.196], [0.361, 9.683, 10.926], [9.614, 5.577, 7.528], [9.921, 0.527, 11.212], [4.6, 4.211, 11.688], [9.712, 2.397, 9.34], [6.267, 6.156, 8.057], [3.97, 7.684, 11.642], [4.55, 5.86, 6.147], [1.605, 9.817, 11.881], [10.116, 6.56, 5.16], [7.469, 5.895, 5.841], [5.995, 3.833, 6.618], [8.076, 2.392, 7.075], [6.288, 0.583, 9.3], [4.118, 0.412, 12.933], [9.087, 5.544, 5.951], [8.957, 1.636, 10.529], [3.85, 4.76, 8.318], [9.985, 8.305, 11.316], [1.445, 6.815, 12.163], [6.298, 7.472, 10.288], [0.09, 6.797, 11.256], [6.465, 2.39, 7.1], [9.755, 5.527, 11.826], [0.296, 6.52, 9.682], [8.457, 4.573, 11.566], [6.605, 3.945, 19.498], [8.335, 0.076, 19.109], [4.85, -0.132, 21.239], [8.342, 1.13, 22.818], [8.267, 1.35, 17.367], [1.367, 5.39, 19.092], [3.14, 2.741, 17.841], [6.588, 2.281, 23.247], [3.15, 1.307, 19.464], [6.667, 7.877, 18.024], [10.088, 3.716, 21.715], [10.144, 1.2, 19.141], [4.849, 5.118, 21.233], [10.095, -0.161, 23.192], [1.339, -0.127, 21.234], [4.844, 6.377, 22.815], [1.104, 9.186, 17.682], [10.146, -0.414, 15.127], [10.098, 7.531, 23.245], [8.345, 7.846, 21.432], [4.847, 7.845, 21.426], [6.583, 9.235, 19.589], [1.078, 6.667, 17.349], [4.843, 1.13, 22.818], [6.583, 1.234, 19.198], [4.9, 5.392, 19.152], [2.084, 1.235, 14.579], [6.577, 2.618, 17.685], [3.146, 6.475, 18.893], [1.34, 1.13, 22.816], [4.902, 9.045, 17.59], [1.339, 2.597, 21.425], [1.341, 6.381, 22.812], [3.07, 9.23, 19.442], [7.436, 10.209, 15.218], [10.005, 2.709, 17.824], [6.599, -0.16, 23.189], [4.842, 2.592, 21.423], [3.092, 5.088, 23.177], [10.095, 8.968, 21.718], [8.338, 5.123, 21.234], [3.091, 3.711, 21.712], [8.34, 2.596, 21.427], [1.334, 5.121, 21.232], [1.245, 3.919, 17.646], [3.108, 4.002, 19.521], [5.367, 6.417, 17.336], [10.0, 7.892, 18.068], [6.592, 6.544, 19.535], [3.092, 7.528, 23.243], [1.841, 1.217, 17.414], [4.79, 0.051, 19.089], [10.059, 3.983, 19.576], [6.593, 5.088, 23.191], [10.133, 6.486, 19.475], [6.592, 7.53, 23.248], [2.904, 8.093, 17.327], [6.598, 8.963, 21.72], [8.35, -0.128, 21.236], [1.457, 0.094, 19.146], [8.333, 5.261, 19.129], [6.591, 3.715, 21.717], [8.58, 2.165, 14.155], [10.09, 2.282, 23.245], [3.092, -0.161, 23.185], [8.344, 6.378, 22.819], [3.091, 2.28, 23.243], [8.336, 3.872, 17.589], [10.028, 9.214, 19.64], [1.344, 7.848, 21.421], [10.089, 5.089, 23.187], [3.095, 8.964, 21.718], [8.337, 9.154, 17.696], [1.324, 0.28, 15.765], [3.262, 3.892, 15.923], [6.323, 2.431, 15.608], [3.609, 5.228, 12.546], [8.345, 6.668, 17.654], [4.92, 0.149, 15.337], [8.059, 6.913, 14.59], [4.941, 4.008, 17.621], [6.844, 2.669, 13.876], [1.417, 5.15, 15.464], [5.985, 5.14, 14.88], [4.556, 5.246, 16.037], [8.816, 0.92, 15.51], [10.391, 1.91, 16.068], [2.759, 9.452, 15.863], [2.22, 1.367, 12.356], [8.575, 2.953, 11.44], [8.481, 8.952, 13.677], [6.046, 9.208, 12.269]]}, "run_times": ["melt and quench of 2 cells with the learned potential PET-MAD, 64 runs (164 atoms): 3,334 to 6,077 s each on 4 vCPUs (AMD EPYC).", "r²SCAN relaxation, 127 runs (164 atoms): 115 to 1,108 s each on 16 vCPUs (AMD EPYC, Intel Xeon).", "HSE06 single point, 4 runs (164 atoms): 477 to 693 s each on 16 vCPUs (AMD EPYC)."]}